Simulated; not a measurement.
{"formula": "RbVCl5", "space_group": "Imm2", "property": "magnetic ground state among collinear orders", "method": {"name": "r²SCAN+U+rVV10 (U = 1 eV on V)", "program": "dft", "known_error": "On oxides and halides with a U in our tests, it told rightly whether a magnet has a net moment or is an antiferromagnet in 158 of 184, missed measured ordered moments by 0.3 μB on average, and gave an order to 10 of 11 that really have none. Its competing phases and elements may have used any of our builds. Put on one zero, their energies agreed within 0.13 meV per atom in nine of ten, but about one magnetic run in fifty ended in another state."}, "notes": ["The moments are spins alone, and a site's is that within a sphere whose radius is about 0.4 of its atom's shortest bond.", "A label such as Cl2 counts that element's sites, in the structure's order.", "In our tests on five chlorides and bromides, the gap in r²SCAN with a U was up to 1.5 eV too narrow.", "A U can give moments to a compound with one d electron that really has none, as it does the metal SrVO₃, and VO₂, whose ions really pair."], "caution": "Some of these results are doubtful; see the notes after them.", "structure": {"cell": {"a": 7.287, "b": 10.558, "c": 6.103}, "sites": [["Rb", "2a", 0, 0, 0], ["V", "2b", 0, 0.5, 0.1643], ["Cl", "2b", 0, 0.5, 0.5262], ["Cl", "4c", 0.2258, 0, 0.5137], ["Cl", "4d", 0, 0.2832, 0.1687]], "relaxed_in": "r²SCAN+U+rVV10 (U = 1 eV on V)", "starting_structure": "a calculated one from the Alexandria database"}, "values": {"magnetic_order": "ferromagnetic", "kind_of_order_is_decided_in_this_method": false, "net_moment_μB_per_formula_unit": 1.0, "magnetisation_T": 0.05, "site_moments_μB": {"V": 0.94, "Cl2": -0.04}, "list_of_orders": [{"order": "spins opposed in none of the V–V pairs at 6.10 Å, half at 7.10 Å and all at 7.29 Å", "energy_meV_per_magnetic_atom": -0.1}, {"order": "parallel spins", "energy_meV_per_magnetic_atom": 0}, {"order": "spins opposed in all of the V–V pairs at 6.10 Å, half at 7.10 Å and all at 7.29 Å", "energy_meV_per_magnetic_atom": 0.0}, {"order": "spins opposed in all of the V–V pairs at 6.10 Å, half at 7.10 Å and none at 7.29 Å", "energy_meV_per_magnetic_atom": 0.4}]}, "ground_state": {"method": "r²SCAN+U+rVV10", "program": "dft", "energy_above_hull_meV_per_atom": 125}, "notes_on_the_results": {"notes": ["By their coarse meshes of k-points, the list's energies can be several meV off.", "The lowest orders that were compared lie within 1 meV per magnetic atom of each other, so in this method the crystal would order only below about 10 K, if at all, unless other pairs of spins couple more strongly.", "The magnetic order is undecided, since the lowest states are too close to rank with confidence. One of them has opposed spins and no net moment, and the values are for another.", "No state is clearly lower than this one, of those found from ten collinear starts. The list's distances and energies, per V, are from rougher runs with fewer k-points, on the structure relaxed from parallel spins. With the full k-points, and relaxed only where that promised a gain, the best other state lies 0.1 meV per V lower. That is so slight that parallel spins are shown by convention. The gap depends on the order: in r²SCAN+U+rVV10 and on the same k-points, another state, with opposed spins and no net moment, has a gap that is 0.06 eV wider. The list leaves out further states, from +0.6 up.", "The electrons with a U may settle in several states, and this is the lowest that a search found in this cell. A run that starts from free atoms' orbitals, with high parallel spins, ends instead in another insulating state. That lies 5 meV per atom above the lowest state that a search of the orbitals finds, with both on a starting guess that a learned potential had relaxed and DFT hadn't."]}}